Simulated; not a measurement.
{"formula": "ZrNi2P2", "space_group": "I4/mmm", "property": "orbital make-up of the electronic states", "method": {"name": "r²SCAN, with Löwdin's projections of the states", "program": "our DFT code", "known_error": "In our tests on 61 crystals, our DFT code and VASP agreed within 0.05 eV on a centre and 1 point on a share nine times in ten, but another choice of orbitals often changes a share by 10 to 60% of itself, and typically moves a centre by 0.1 eV, or by 0.3 for an early metal's d and 0.7 for a metal's p."}, "notes": ["Our DFT code projects the states on free atoms' orbitals, made orthogonal by Löwdin's method, and our own script averages over energy, so counts and shares are approximate.", "A shell's centre is the mean energy of the middle 80% of its filled states, over all its element's atoms, and its marks are the means around their 10% and 90% points. Its count includes its share of the bonds, so a formally empty shell has one too.", "Energies are from the Fermi level, and states are counted down to −12 eV, or −17 for Zr 4d and P 3p. A shell may have gaps between its marks, so its centre is a mean and needn't be a level. Weight in a distant band can pull a mark far out, and the centre too.", "Densities of states are of both spins, and are converged to about 5%, except beside narrow peaks and in dips. Those at the Fermi level are averaged over about 0.1 eV, so beside a steep edge they take in its tail.", "The rest of the states lies in shells that aren't named, such as most elements' outer s, or in no orbital, as between the atoms. Most metals' empty p shells aren't projected on, so their neighbours' counts and shares take in part of that weight.", "The remaining notes are on the crystal's structure and ground state.", "A real form can lie above another if it is made at high pressure or temperature. DFT can also misrank two forms, as r²SCAN puts rutile above anatase, and hcp Co above bcc."], "caution": "The crystal's structure or ground state is in some doubt; see the notes after the results.", "values": {"filled_shells": {"Zr 4d": {"electrons_per_atom": 3.3, "centre_eV": -3.58, "lower_mark_eV": -9.3, "upper_mark_eV": -0.6}, "Ni 3d": {"electrons_per_atom": 8.9, "centre_eV": -3.1, "lower_mark_eV": -5.4, "upper_mark_eV": -1.3}, "P 3p": {"electrons_per_atom": 3.7, "centre_eV": -6.28, "lower_mark_eV": -9.1, "upper_mark_eV": -2.9}}, "states_at_the_fermi_level_per_eV_per_atom": 0.3, "mean_states_per_eV_per_atom_in_ranges_from_the_fermi_level": {"−1.5 to 0 eV": 0.5, "−0.3 to 0 eV": 0.23, "0 to 0.3 eV": 0.46, "0 to 1.5 eV": 0.47}, "shares_at_the_fermi_level_percent": {"Zr 4d": 36, "Ni 3d": 31, "P 3p": 17, "the rest": 16}, "states_at_the_fermi_level_per_eV_per_atom_of_its_element": {"Zr 4d": 0.55, "Ni 3d": 0.24, "P 3p": 0.13}}, "structure": {"cell": {"a": 3.695, "c": 9.447}, "sites": [["Zr", "2a", 0, 0, 0], ["Ni", "4d", 0, 0.5, 0.25], ["P", "4e", 0, 0, 0.3813]], "relaxed_in": "r²SCAN", "starting_structure": "a calculated one from the Materials Project"}, "ground_state": {"method": "r²SCAN", "program": "our DFT code", "energy_above_hull_meV_per_atom": 101, "magnetic_order": "none"}, "notes_on_the_results": {"notes": ["Within 1.5 eV of the Fermi level the density of states, per eV and atom and averaged over about 0.1 eV, is highest (0.97) at −1.10 eV. Within 1.5 eV of the Fermi level it is lowest (0.23) at −0.10 eV.", "The remaining notes are on the crystal's structure and ground state.", "Another structure of this formula, one from Alexandria in space group P-3m1, lies 92 meV per atom below the crystal."]}, "run_times": {"this_property": ["Our DFT code, r²SCAN single point with density of states (5 atoms, 10×10×10 k-mesh, 19×19×19 k-mesh for the density of states): 19 s on 4 vCPUs (AMD EPYC)."]}}